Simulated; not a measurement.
{"formula": "Ce4NpS10", "space_group": "I4/m", "property": "magnetic ground state among collinear orders", "method": {"name": "r²SCAN", "program": "dft", "known_error": "On compounds of Ce, Yb and the actinides in our tests, it told rightly whether a magnet has a net moment or is an antiferromagnet in 29 of 41, and gave moments to 30 of 43 that have no magnetic order."}, "notes": ["The moments are spins alone, and a site's is that within a sphere whose radius is about 0.4 of its atom's shortest bond.", "The values with spin–orbit coupling rest on a further run, with no atom moved and the spins started along c. All the others leave it out. A small change in an actinide's spin doesn't show that the coupling matters little.", "r²SCAN leaves the 4f electron of trivalent Ce at the Fermi level, which can make an insulator a metal. A partly filled 4f shell has several states in r²SCAN, and a calculation can end in one that is up to 0.1 eV per atom above the lowest.", "A partly filled 5f shell has several states in r²SCAN, and a calculation can end in one that is up to 0.1 eV per atom above the lowest, with another gap and another ranking of the magnetic orders.", "The moments on neptunium are the spins alone, without the orbital moment, which opposes the spin and is usually as large or larger. The real moments on neptunium, and their order, may be quite different, or they may vanish.", "r²SCAN puts the filled 5f levels of neptunium too high and the empty ones too low, so the real gap may be much wider than r²SCAN's.", "With spin–orbit coupling a gap in r²SCAN is usually too narrow, so it needn't be nearer the real one than the gap without."], "caution": "Some of these results are doubtful; see the notes after them.", "structure": {"cell": {"a": 10.35, "c": 6.546}, "sites": [["Ce", "8h", 0.2003, 0.4001, 0], ["Np", "2a", 0, 0, 0], ["S", "4d", 0, 0.5, 0.25], ["S", "16i", 0.0995, 0.1982, 0.2476]], "relaxed_in": "r²SCAN", "starting_structure": "a calculated one from the Alexandria database"}, "values": {"magnetic_order": "antiferromagnetic", "kind_of_order_is_decided_in_this_method": true, "net_moment_μB_per_formula_unit": 0.0, "site_moments_μB": {"Np": [2.94, -2.94]}, "with_spin_orbit": {"sizes_of_spin_moments_μB": {"Np": 2.78}}, "without_it_on_the_same_k_points": {"sizes_of_spin_moments_μB": {"Np": 2.94}}, "list_of_orders": [{"order": "the ground state's order (spins opposed in all of the Np–Np pairs at 6.55 Å and half at 8.02 Å)", "energy_meV_per_magnetic_atom": -1.0}, {"order": "parallel spins", "energy_meV_per_magnetic_atom": 0}, {"order": "spins opposed in none of the Np–Np pairs at 6.55 Å and half at 8.02 Å", "energy_meV_per_magnetic_atom": 0.2}, {"order": "spins opposed in none of the Np–Np pairs at 6.55 Å and all at 8.02 Å", "energy_meV_per_magnetic_atom": 0.6}]}, "ground_state": {"method": "r²SCAN", "program": "dft", "energy_above_hull_meV_per_atom": 46}, "notes_on_the_results": {"notes": ["By their coarse meshes of k-points, the list's energies can be several meV off.", "Spins are opposed in all of the Np–Np pairs at 6.55 Å and in half at 8.02 Å. The spins form alternating (101) layers, 5.5 Å apart. With its spins parallel, the net moment is 3.00 μB per formula unit, which counts the spin outside the spheres too.", "This is the lowest state found from five collinear starts. The list's distances and energies, per Np, are from rougher runs with fewer k-points, on the structure relaxed from parallel spins. With the full k-points, and relaxed only where that promised a gain, this state lies 1.1 meV per Np below parallel spins. Relaxing this order promised next to no gain, so its structure is the one to which the parallel start relaxed. The list leaves out the state without moments, which lies at +2284.", "Its Ce comes out tetravalent, with no moment, which is doubtful in a compound without N, O, F or Cl: in our tests Ce was trivalent in all 30 such compounds that had a gap and a measured structure, though most of their formulas ask for that. So the real crystal, if it exists, may have moments on Ce, and then a narrower gap or none, whatever the method's usual error."]}}